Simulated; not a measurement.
{"formula": "Ba3TiO5", "space_group": "I4/mcm", "property": "quasiparticle band gap", "method": {"name": "G₀W₀ from r²SCAN with the DFT code's correction for the incomplete basis, without phonons or spin–orbit coupling, but for the values that name the coupling", "program": "The DFT code, with the basis correction from", "known_error": "In our tests on 28 compounds of Ti, V or Cr, G₀W₀ from r²SCAN with the basis correction and the self-energy's diagonal alone missed 9 measured band gaps by 0.3 eV on average (by 6% in the median) and by 0.9 at worst, and was too wide in 7 and too narrow in 2. It lay from 0.27 eV below to 2.61 eV above the 19 measured optical gaps, which excitons can lower, and differed from them by 32% in the median. Spin–orbit coupling was included in 24 of those tests."}, "notes": ["For the gap with spin–orbit coupling, each band edge is moved as the coupling moves it in r²SCAN.", "Excitons absorb light below this gap: by some tens of meV in a covalent semiconductor, by up to several tenths of an eV in an oxide, and by 1 to 4 eV where molecular ions or separate groups, such as NO₂⁻ or VO₄³⁻, hold them.", "Coordinates of k are in the reciprocal axes of the conventional cell."], "structure": {"cell": {"a": 7.31, "c": 11.895}, "sites": [["Ba", "4a", 0, 0, 0.25], ["Ba", "8h", 0.1799, 0.6799, 0], ["Ti", "4b", 0, 0.5, 0.25], ["O", "4c", 0, 0, 0], ["O", "16l", 0.1391, 0.6391, 0.3427]], "relaxed_in": "r²SCAN", "starting_structure": "a calculated one from the Materials Project"}, "values": {"band_gap_eV": 4.74, "gap_type": "direct, or nearly so", "valence_top_at": "zone-boundary point k = (0, 0, 1)", "conduction_bottom_at": "zone-boundary point k = (0, 0, 1)", "least_direct_gap_eV": 4.74, "numerical_error_eV": 0.25, "quasiparticle_weight_at_valence_top": 0.75, "quasiparticle_weight_at_conduction_bottom": 0.83, "gap_between_the_same_states_in_r²SCAN_eV": 3.18, "gap_between_the_same_states_with_bare_exchange_eV": 12.9, "band_gap_with_spin_orbit_eV": 4.71, "least_direct_gap_with_spin_orbit_eV": 4.71}, "ground_state": {"method": "r²SCAN", "program": "dft", "energy_above_hull_meV_per_atom": 0, "band_gap_eV": 3.18, "magnetic_order": "none"}, "notes_on_the_results": {"notes": ["Other k-points, in another valley or along a flat band, lie so near an edge in energy that whether the gap is direct is too close to tell. Taken at face value, the valence band is about as high at Γ as at the zone-boundary point k = (0, 0, 1).", "On 16 k-points, with the screening and the empty bands cut off at 100 eV, G₀W₀'s gap is an unconverged 4.36 eV between the final edge states. Extrapolating the mesh, from 8 and 16 points, changes that by 0.00 eV. The DFT code's own correction for the incomplete basis, taken from two further runs on that finer mesh, one without it and one with it and with the program's own choice of bands and screening cutoff, changes it by +0.38 eV. The numerical error is about ±0.25 eV, mostly from the basis. The basis's share of that error isn't measured for this crystal, but is taken as 40% of the correction, and at least 0.25 eV.", "The compact d levels of Ti converge very slowly with the basis in GW, so where they form a band edge, the gap rests on the DFT code's correction for that basis, and may be off by a few tenths of an eV. Its accuracy isn't established for Ti, where the error may be larger.", "As is usual, this G₀W₀ takes only the self-energy's diagonal, and linearises the quasiparticle equation. The weights Z are from the runs without the basis correction.", "The DFT code gives the quasiparticle levels and their correction for the basis, and our own scripts extrapolate them in k-points and interpolate them onto a denser mesh of k-points."]}, "run_times": {"this_property": ["G₀W₀@r²SCAN quasiparticle energies with their ground state, 2 runs (18 atoms, 794 bands, 100 eV screening cutoff): 33 s (2×2×2 k-mesh) and 44 s (16 k-points) on 4 vCPUs (AMD EPYC).", "r²SCAN single point with band energies (18 atoms, 32 k-points, bands at 2 k-points): 9 s on 4 vCPUs (AMD EPYC).", "G₀W₀@r²SCAN quasiparticle energies without the basis correction, with their ground state (18 atoms, 16 k-points, 794 bands, 100 eV screening cutoff): 44 s on 4 vCPUs (Intel Xeon).", "G₀W₀@r²SCAN quasiparticle energies with the basis correction, with their ground state (18 atoms, 16 k-points, 489 bands, 101 eV screening cutoff): 43 s on 4 vCPUs (Intel Xeon).", "r²SCAN+SOC single point with band energies (18 atoms, 32 k-points, with a search for the band edges over many further k-points): 55 s on 16 vCPUs (Intel Xeon).", "Together these used 26 vCPU-minutes."]}}